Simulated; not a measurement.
{"formula": "YMgCo4", "space_group": "F-43m", "property": "Bader charges", "method": {"name": "r²SCAN, with Bader's analysis of the density", "program": "our DFT code", "known_error": "In our tests on over 100 crystals, our DFT code's and VASP's mean charges of an element differed by 0.01 e in the median, and by about 0.3 e at most, in perchlorates, where our DFT code's match a calculation with all the electrons."}, "notes": ["A Bader charge is not an oxidation state: in a salt it's usually smaller, and in an alloy it also counts how the atoms share the space.", "Our own script averages the atoms' charges, and gives any maximum of the density on a bond between two like atoms of a non-metal or metalloid to those atoms.", "Electrons between the atoms, as in an electride, count as an atom's unless the density has a maximum there.", "The remaining notes are on the crystal's structure and ground state.", "r²SCAN puts the magnetic metals Cr, Fe and Co too low in energy beside many of their compounds, so one that has been made can seem unstable, most of all where that element is among its competing phases.", "r²SCAN can give a metal moments that are too large, or that the real one lacks, and can choose the wrong order."], "structure": {"cell": {"a": 7.02}, "sites": [["Y", "4a", 0, 0, 0], ["Mg", "4c", 0.25, 0.25, 0.25], ["Co", "16e", 0.6251, 0.6251, 0.6251]], "relaxed_in": "r²SCAN", "starting_structure": "a calculated one from the Open Quantum Materials Database"}, "values": {"mean_charges_e": {"Y": 1.48, "Mg": 1.54, "Co": -0.75}, "mean_basin_volumes_Å3": {"Y": 14.3, "Mg": 5.9, "Co": 16.6}}, "ground_state": {"method": "r²SCAN", "program": "our DFT code", "energy_above_hull_meV_per_atom": 24, "magnetic_order": "ferromagnetic"}, "run_times": {"this_property": ["Our DFT code, r²SCAN single point with Bader charges (6 atoms, 1,024 k-points, spin-polarised): 33 s on 4 vCPUs (AMD EPYC)."]}}